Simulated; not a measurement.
{"formula": "Gd3ScO6", "space_group": "R-3", "property": "relaxed structure and formation energy", "method": {"name": "r²SCAN", "program": "dft", "known_error": "On oxides and halides in our tests, it missed measured formation enthalpies by 0.07 eV per atom and volumes by 1% on average. Its competing phases and elements may have used any of our builds. Put on one zero, their energies agreed within 0.13 meV per atom in nine of ten, but about one magnetic run in fifty ended in another state."}, "notes": ["A learned potential took the relaxation's first steps, and DFT finished it. No distortion of lower symmetry was looked for, except any that an order of spins or orbitals brings, so the crystal may be unstable against one.", "The hull is built from a list of measured and predicted phases of these elements, in the same method. Most of those were relaxed by a learned potential and then loosely by DFT, which in a few left the potential's cell as it was.", "In our tests the cohesive energies of 22 transition metals missed by 0.4 eV per atom on average, and a compound carries its elements' errors in proportion.", "A label such as Sc1 counts that element's sites, in the structure's order.", "The formation energy is relative to ferromagnetic hcp Gd, hcp Sc (ferromagnetic in r²SCAN, unlike the real metal; the moments lower that metal by about 40 meV per Sc atom) and O₂ molecules.", "The gap in r²SCAN is typically 20 to 30% too narrow, by our tests.", "r²SCAN can choose the wrong magnetic order, or give one to a crystal that really has none."], "values": {"formation_energy_eV_per_atom": -3.763, "energy_above_hull_meV_per_atom": 0, "cohesive_energy_eV_per_atom": 7.08, "band_gap_eV": 4.6, "gap_is_direct": false, "least_direct_gap_eV": 4.67, "density_g_per_cm3": 6.93, "volume_Å3_per_atom": 14.67, "magnetic_order": "antiferromagnetic", "kind_of_order_is_decided_in_this_method": true, "net_moment_μB_per_formula_unit": 0.0, "dimensions_of_bonding": 3, "is_polar": false, "nearest_neighbours_Å": {"Sc–O": 2.11, "Gd–O": 2.26}, "neighbours": {"Gd": "6 O at 2.26 to 2.37 Å", "Sc1": "6 O at 2.11 Å [ScO₆ octahedron, angles 85 to 95°]", "Sc2": "6 O at 2.15 Å [ScO₆ octahedron, angles 82 to 98°]", "O1": "1 Sc at 2.11 Å and 3 Gd (1 at 2.29, 1 at 2.32 and 1 at 2.33 Å)", "O2": "1 Sc at 2.15 Å and 3 Gd (1 at 2.26, 1 at 2.36 and 1 at 2.37 Å)"}, "shortest_distances_of_other_pairs_Å": {"Gd–Sc": 3.3, "Gd–Gd": 3.51}, "lowest_mixture_of_other_formulas": [{"formula": "Gd2O3", "space_group": "Ia-3", "share_of_atoms": 0.5, "formation_energy_eV_per_atom": -3.722, "structure_is_from": "the Materials Project"}, {"formula": "GdScO3", "space_group": "Pnma", "share_of_atoms": 0.5, "formation_energy_eV_per_atom": -3.801, "structure_is_from": "the Materials Project"}], "energy_above_that_mixture_meV_per_atom": -2}, "structure": {"cell": {"a": 9.583, "c": 11.069}, "sites": [["Gd", "18f", 0.0408, 0.2669, 0.2057], ["Sc", "3a", 0, 0, 0], ["Sc", "3b", 0, 0, 0.5], ["O", "18f", 0.0277, 0.1845, 0.8814], ["O", "18f", 0.0281, 0.2074, 0.404]], "relaxed_in": "r²SCAN", "before_relaxation": {"source": "a guess, made by putting other elements into another crystal's structure, and relaxing or resizing it with learned potentials", "space_group": "R-3", "cell": {"a": 9.577, "c": 11.101}, "sites": [["Gd", "18f", 0.0406, 0.2668, 0.2061], ["Sc", "3a", 0, 0, 0], ["Sc", "3b", 0, 0, 0.5], ["O", "18f", 0.0275, 0.1845, 0.881], ["O", "18f", 0.0277, 0.2075, 0.4038]]}}, "notes_on_the_results": {"notes": ["Through its 6 O, Gd shares edges with 4 Gd and 2 Sc, and corners with 4 Gd (Gd–O–Gd 120 to 125°) and 2 Sc. Through its 6 O, each Sc shares edges with 6 Gd, and corners with 6 Gd.", "Learned potentials relaxed some other structures of this formula and put them higher, and DFT didn't calculate them. The nearest is in space group Cmc2_1, and is estimated to lie about 60 meV per atom higher.", "The relaxed crystal is itself among the listed phases, one built by analogy with a form of Ho₃ScO₆.", "The band gap is indirect, from a point near k = (0.26, 0.64, 0.08) to Γ. The least direct gap lies at Γ. Here k is in the reciprocal axes of the conventional cell."]}, "run_times": {"relaxation_and_ground_state": ["The learned potential PET-OMat, first guess at the structure, which DFT may not use (20 atoms): 11 s on 4 vCPUs (AMD EPYC).", "r²SCAN single point, 3 runs (20 atoms, 32 k-points, spin-polarised): from 8 s (light settings) to 11 s on 4 vCPUs (AMD EPYC), summing to 28 s.", "r²SCAN single point, 14 runs (spin-polarised): from 6 s (20 atoms, 32 k-points, light settings) to 38 s (20 atoms, 128 k-points) on 16 vCPUs (AMD EPYC), summing to 3.4 min.", "r²SCAN relaxation (20 atoms, 32 k-points, spin-polarised, 5 steps): 15 s on 16 vCPUs (AMD EPYC).", "r²SCAN single point with band energies, 2 runs (20 atoms, 128 k-points, spin-polarised): 33 s (bands at 40 k-points) and 40 s (bands at 55 k-points) on 16 vCPUs (AMD EPYC).", "Together these used 80 vCPU-minutes."]}}